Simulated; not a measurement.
{"material": "P6/mmm NbB₂(10-11) on P6₃/mmc Mg(0001)", "family": "joints between two conductors", "design": {"substrate": "Mg", "film": "NbB2", "fit": 1}, "method": "One abrupt interface between two stoichiometric slabs in vacuum, at 0 K, with the film strained to the substrate. Indices are on the axes of each space group's standard setting. Each crystal was relaxed beforehand in r²SCAN+rVV10 in VASP. The learned potential PET-MAD ranked its faces and endings, and with D3 chose the arrangement, and but for magnetic metals and some other magnets set the film's thinning and inner displacements and each slab's far face, which DFT holds as they are. r²SCAN+rVV10 in our DFT code (PAW, 480 eV, dipole correction) relaxed up to 6 Å on each side of the interface, and the same atoms of each slab alone, for up to three pairs of endings. The values are those of the pair with the highest work of separation less the cost of its two cuts, which is the potential's less what the bare slabs gain in DFT.", "check_against_measurements": {"summary": "The works were compared with published values for 30 pairs. The 6 pairs of solid elements, whose values rest on estimated surface energies, were 0.27 J/m² off (root mean square), but the 24 of a metal on a carbide, nitride or boride, mostly measured as liquid drops and then raised by 28% (the median by which the solid metals' calculated surface energies exceed their liquids' measured surface tensions), were 1.3 J/m² too high on average, and their differences hardly beat predicting none (1.15 against 1.26 J/m²). The work functions of 41 faces, nearly all of elements, were 0.31 eV off, and 0.11 eV too low on average. Works between other compounds, and the distance, are unchecked. About a fifth of the library was added after this comparison: most of its magnets, ordered alloys and semimetals, every crystal of over 24 atoms, and those with Pr, Nd or a noble gas.", "properties": {"work of separation": {"bar": "missed, with an error in a change of 1.18 J/m², against a bar of 0.45 and 1.44 for predicting no change", "least_change_taken_as_resolved": "1.45 J/m²"}, "contact potential": {"bar": "missed, with an error in a change of 0.41 eV, against a bar of 0.30 and 0.82 for predicting no change", "least_change_taken_as_resolved": "0.45 eV"}}}, "warnings": ["Nothing tests how far the two crystals would react in time, or whether this interface could be grown. Other faces, endings or oxygen contents can give very different values."], "caution": "Some of these results are doubtful; see the notes after them.", "substrate": {"formula": "Mg", "space_group": "P6_3/mmc", "lattice_lengths_A": [3.142, 3.142, 5.236], "face": "(0001)", "cells_in_the_ending": 1, "outer_planes_before_relaxing": "Mg, Mg at 2.6 Å", "bare_work_function_eV": 3.87}, "film": {"formula": "NbB2", "space_group": "P6/mmm", "lattice_lengths_A": [3.098, 3.098, 3.32], "face": "(10-11)", "cells_in_the_ending": 1, "outer_planes_before_relaxing": "B, Nb at 0.3 Å, B at 0.7 Å, B at 2.1 Å", "on_the_relaxed_bare_face": "each element's outermost atom lies at a depth of 0.0 Å for B and 0.4 Å for Nb", "note": "The lattice lengths are the unstrained crystal's, and the bare levels the strained film's.", "bare_work_function_eV": 4.42}, "fit": "9 cells of NbB₂(10-11) on 14 of Mg(0001), with [01-1-1] along [11-20], in 119.7 Å² and 232 atoms; the film is strained by +1.0% and −0.4% in the plane and +0.1% along its normal", "values": {"work_of_separation_J_per_m2": 2.02, "shortest_distance_across_A": 2.32, "contact_potential_eV": 0.55}, "standard_errors": {}, "definitions": {"work_of_separation_J_per_m2": "The energy to part the interface into two relaxed slabs, with the film still strained.", "shortest_distance_across_A": "The shortest distance between an atom of the substrate and one of the film.", "contact_potential_eV": "The film's work function less the substrate's, on the bare faces that join."}, "search": ["the learned potential PET-MAD, with D3's dispersion, relaxed 32 placings, and has a work of separation of 2.42 J/m² for this one", "Mg ends, before relaxing and in one cell of its face, in Mg, Mg at 2.6 Å", "NbB₂ ends, before relaxing and in one cell of its face, in B, Nb at 0.3 Å, B at 0.7 Å, B at 2.1 Å"], "other_endings": [], "bonding": "shortest distance across 2.32 Å (B–Mg, the film's atom first); contacts within 1.17 times their covalent radii and 0.7 Å of both atoms' shortest: B–Mg 12.5 per nm² at 2.32–2.63 Å, Nb–Mg 14.2 per nm² at 2.91–3.22 Å", "structure": {"cell_A": [[-6.284, 0.0, 0.0], [1.571, -19.046, 0.0], [0.0, 0.0, 38.4]], "symbols": "Mg Mg Mg Mg Mg Mg Mg Mg Mg Mg Mg Mg Mg Mg Mg Mg Mg Mg Mg Mg Mg Mg Mg Mg Mg Mg Mg Mg Mg Mg Mg Mg Mg Mg Mg Mg Mg Mg Mg Mg Mg Mg Mg Mg Mg Mg Mg Mg Mg Mg Mg Mg Mg Mg Mg Mg Mg Mg Mg Mg Mg Mg Mg Mg Mg Mg Mg Mg Mg Mg B Nb B B Nb B B Nb B B Nb B B Nb B B Nb B B Nb B B Nb B B Nb B B Nb B B Nb B B Nb B B Nb B B Nb B B Nb B B Nb B B Nb B B Nb B B Nb B B Nb B B Nb B B Nb B B Nb B B Nb B B Nb B B Nb B B Nb B B Nb B B Nb B B Nb B B Nb B B Nb B B Nb B B Nb B B Nb B B Nb B B Nb B B Nb B B Nb B B Nb B B Nb B B Nb B B Nb B B Nb B B Nb B B Nb B B Nb B B Nb B B Nb B B Nb B B Nb B B Nb B B Nb B B Nb B", "substrate_atoms": 70, "positions_from_the_learned_potential_A": [[-1.57, -15.42, 7.48], [-3.14, -14.51, 10.1], [-1.57, -15.42, 12.69], [-3.25, -14.47, 15.38], [-2.53, -15.99, 18.1], [-3.14, -12.7, 7.48], [-4.71, -11.79, 10.1], [-3.14, -12.7, 12.69], [-4.81, -11.72, 15.37], [-4.57, -13.45, 18.04], [-4.71, -15.42, 7.48], [0.0, -14.51, 10.1], [-4.71, -15.42, 12.69], [-0.11, -14.38, 15.2], [0.33, -15.85, 17.64], [0.0, -12.7, 7.48], [-1.57, -11.79, 10.1], [-0.0, -12.7, 12.69], [-1.68, -11.68, 15.25], [-1.59, -13.2, 17.76], [-1.57, -9.98, 7.48], [-3.14, -9.07, 10.1], [-1.57, -9.98, 12.69], [-3.19, -9.06, 15.22], [-0.31, -10.5, 17.77], [-3.14, -7.26, 7.48], [-4.71, -6.35, 10.1], [-3.14, -7.26, 12.69], [-4.63, -6.4, 15.28], [-2.57, -7.53, 17.66], [-4.71, -9.98, 7.48], [0.0, -9.07, 10.1], [-4.71, -9.98, 12.69], [-0.04, -9.0, 15.22], [-3.38, -10.37, 18.02], [0.0, -7.26, 7.48], [-1.57, -6.35, 10.1], [-0.0, -7.26, 12.69], [-1.48, -6.33, 15.2], [-5.46, -7.74, 18.05], [-1.57, -4.53, 7.48], [-3.14, -3.63, 10.1], [-1.57, -4.53, 12.69], [-3.01, -3.67, 15.28], [-1.18, -5.09, 18.02], [-3.14, -1.81, 7.48], [-4.71, -0.91, 10.1], [-3.14, -1.81, 12.69], [-4.67, -0.96, 15.25], [-3.29, -2.06, 17.78], [-4.71, -4.53, 7.48], [0.0, -3.63, 10.1], [-4.71, -4.53, 12.69], [0.11, -3.68, 15.31], [-4.51, -4.8, 17.76], [0.0, -1.81, 7.48], [-1.57, -0.91, 10.1], [-0.0, -1.81, 12.69], [-1.5, -0.91, 15.36], [-0.14, -2.11, 17.93], [0.0, -18.14, 7.48], [-1.57, -17.23, 10.1], [-0.0, -18.14, 12.69], [-1.6, -17.22, 15.41], [-0.44, -18.51, 18.11], [-3.14, -18.14, 7.48], [-4.71, -17.23, 10.1], [-3.14, -18.14, 12.69], [-4.77, -17.18, 15.18], [-3.81, -18.42, 17.66], [-2.21, -4.4, 30.92], [-4.54, -4.67, 30.53], [-2.91, -2.87, 30.52], [-2.17, -2.05, 28.89], [-2.27, -4.47, 28.53], [-0.65, -2.68, 28.2], [-3.9, -3.95, 26.81], [-2.27, -2.16, 26.46], [-2.4, -4.61, 26.11], [-1.64, -3.77, 24.72], [-4.03, -4.1, 24.38], [-2.41, -2.3, 24.03], [-3.39, -5.7, 22.63], [-1.77, -3.91, 22.3], [-4.14, -4.22, 21.94], [-3.4, -3.39, 20.41], [-3.46, -5.81, 20.27], [-1.87, -3.98, 19.94], [-4.48, -2.28, 30.92], [-0.53, -2.56, 30.53], [-5.18, -0.75, 30.52], [-2.87, -18.98, 28.89], [-4.54, -2.36, 28.53], [-2.92, -0.56, 28.2], [0.12, -1.84, 26.81], [-4.54, -0.05, 26.46], [-4.67, -2.49, 26.11], [-3.91, -1.65, 24.72], [-0.02, -1.98, 24.38], [-4.68, -0.19, 24.02], [-5.66, -3.58, 22.64], [-4.05, -1.79, 22.3], [-0.13, -2.1, 21.96], [-5.68, -1.28, 20.42], [-5.77, -3.69, 20.3], [-4.16, -1.9, 19.94], [-0.46, -0.16, 30.92], [-2.8, -0.44, 30.53], [0.4, -17.68, 30.52], [1.15, -16.86, 28.89], [-0.53, -0.24, 28.53], [-3.61, -17.49, 28.2], [-0.58, -18.77, 26.81], [1.04, -16.98, 26.46], [-0.65, -0.37, 26.11], [-4.61, -18.58, 24.72], [-0.72, -18.91, 24.38], [0.91, -17.12, 24.01], [-1.65, -1.47, 22.65], [1.54, -18.72, 22.27], [-0.83, -19.02, 21.96], [-0.07, -18.2, 20.46], [-1.78, -1.56, 20.32], [1.44, -18.86, 19.86], [-1.16, -17.09, 30.92], [-3.5, -17.37, 30.53], [-1.87, -15.57, 30.52], [-1.12, -14.75, 28.89], [-1.23, -17.17, 28.53], [0.4, -15.38, 28.2], [-2.85, -16.65, 26.81], [-1.23, -14.86, 26.46], [-1.35, -17.3, 26.11], [-0.59, -16.47, 24.72], [-2.98, -16.79, 24.37], [-1.36, -15.0, 24.02], [-2.35, -18.39, 22.64], [-0.71, -16.61, 22.26], [-3.09, -16.91, 21.93], [-2.32, -16.06, 20.47], [-2.46, -18.5, 20.29], [-0.81, -16.72, 19.83], [-3.43, -14.98, 30.92], [0.52, -15.25, 30.53], [-4.14, -13.45, 30.52], [-3.39, -12.63, 28.89], [-3.5, -15.05, 28.53], [-1.87, -13.26, 28.2], [1.16, -14.53, 26.81], [-3.49, -12.74, 26.46], [-3.62, -15.19, 26.11], [-2.86, -14.35, 24.72], [1.03, -14.68, 24.37], [-3.63, -12.89, 24.02], [-4.61, -16.28, 22.62], [-2.98, -14.49, 22.28], [0.93, -14.8, 21.93], [-4.59, -13.94, 20.46], [-4.69, -16.39, 20.25], [-3.07, -14.56, 19.88], [0.58, -12.86, 30.92], [-1.75, -13.14, 30.53], [-0.12, -11.34, 30.52], [0.62, -10.51, 28.89], [0.52, -12.94, 28.53], [-4.14, -11.14, 28.2], [-1.11, -12.42, 26.81], [0.52, -10.63, 26.46], [0.39, -13.07, 26.11], [-5.13, -12.23, 24.72], [-1.24, -12.56, 24.38], [0.39, -10.77, 24.03], [-0.59, -14.17, 22.63], [-5.25, -12.37, 22.3], [-1.34, -12.68, 21.95], [-0.6, -11.85, 20.42], [-0.66, -14.27, 20.27], [0.93, -12.44, 19.95], [-1.68, -10.75, 30.92], [-4.02, -11.02, 30.53], [-2.39, -9.22, 30.52], [-1.64, -8.4, 28.89], [-1.75, -10.82, 28.53], [-0.12, -9.03, 28.2], [-3.38, -10.3, 26.81], [-1.75, -8.51, 26.46], [-1.87, -10.95, 26.11], [-1.12, -10.12, 24.72], [-3.51, -10.44, 24.38], [-1.88, -8.65, 24.02], [-2.86, -12.05, 22.65], [-1.25, -10.25, 22.29], [-3.62, -10.56, 21.96], [-2.87, -9.74, 20.43], [-2.96, -12.15, 20.31], [-1.35, -10.37, 19.9], [-3.95, -8.63, 30.92], [-0.01, -8.9, 30.53], [-4.66, -7.1, 30.52], [-3.91, -6.28, 28.89], [-4.02, -8.7, 28.53], [-2.39, -6.91, 28.2], [0.64, -8.19, 26.81], [-4.02, -6.4, 26.46], [-4.14, -8.84, 26.11], [-3.38, -8.0, 24.72], [0.5, -8.33, 24.37], [-4.15, -6.54, 24.02], [-5.14, -9.93, 22.65], [-3.51, -8.14, 22.26], [0.4, -8.44, 21.94], [-5.12, -7.6, 20.44], [-5.25, -10.01, 20.32], [-3.61, -8.26, 19.82], [0.06, -6.51, 30.92], [-2.28, -6.79, 30.53], [-0.65, -4.99, 30.52], [0.1, -4.16, 28.89], [-0.0, -6.59, 28.53], [-4.66, -4.8, 28.2], [-1.63, -6.07, 26.81], [-0.0, -4.28, 26.46], [-0.13, -6.72, 26.11], [-5.65, -5.89, 24.72], [-1.76, -6.21, 24.37], [-0.14, -4.42, 24.02], [-1.13, -7.81, 22.63], [-5.78, -6.03, 22.27], [-1.87, -6.33, 21.94], [-1.11, -5.48, 20.45], [-1.22, -7.92, 20.27], [0.41, -6.11, 19.85]], "relaxed_positions_A": [[-1.57, -15.42, 7.48], [-3.14, -14.51, 10.1], [-1.57, -15.42, 12.69], [-3.26, -14.46, 15.37], [-2.56, -15.97, 18.1], [-3.14, -12.7, 7.48], [-4.71, -11.79, 10.1], [-3.14, -12.7, 12.69], [-4.84, -11.71, 15.33], [-4.59, -13.33, 18.0], [-4.71, -15.42, 7.48], [0.0, -14.51, 10.1], [-4.71, -15.42, 12.69], [-0.12, -14.39, 15.22], [0.38, -15.83, 17.72], [0.0, -12.7, 7.48], [-1.57, -11.79, 10.1], [0.0, -12.7, 12.69], [-1.7, -11.69, 15.25], [-1.6, -13.2, 17.8], [-1.57, -9.98, 7.48], [-3.14, -9.07, 10.1], [-1.57, -9.98, 12.69], [-3.19, -9.07, 15.24], [-0.34, -10.49, 17.79], [-3.14, -7.26, 7.48], [-4.71, -6.35, 10.1], [-3.14, -7.26, 12.69], [-4.64, -6.41, 15.27], [-2.56, -7.54, 17.71], [-4.71, -9.98, 7.48], [0.0, -9.07, 10.1], [-4.71, -9.98, 12.69], [-0.05, -9.0, 15.21], [-3.44, -10.41, 17.99], [0.0, -7.26, 7.48], [-1.57, -6.35, 10.1], [0.0, -7.26, 12.69], [-1.48, -6.34, 15.2], [-5.51, -7.74, 18.05], [-1.57, -4.53, 7.48], [-3.14, -3.63, 10.1], [-1.57, -4.53, 12.69], [-3.02, -3.69, 15.28], [-1.21, -5.03, 18.01], [-3.14, -1.81, 7.48], [-4.71, -0.91, 10.1], [-3.14, -1.81, 12.69], [-4.67, -0.97, 15.27], [-3.27, -2.11, 17.81], [-4.71, -4.53, 7.48], [0.0, -3.63, 10.1], [-4.71, -4.53, 12.69], [0.1, -3.7, 15.3], [-4.51, -4.82, 17.79], [0.0, -1.81, 7.48], [-1.57, -0.91, 10.1], [0.0, -1.81, 12.69], [-1.51, -0.93, 15.35], [-0.12, -2.13, 17.94], [0.0, -18.14, 7.48], [-1.57, -17.23, 10.1], [0.0, -18.14, 12.69], [-1.6, -17.22, 15.4], [-0.48, -18.53, 18.11], [-3.14, -18.14, 7.48], [-4.71, -17.23, 10.1], [-3.14, -18.14, 12.69], [-4.77, -17.18, 15.22], [-3.77, -18.44, 17.71], [-2.24, -4.43, 30.99], [-4.57, -4.7, 30.59], [-2.94, -2.9, 30.58], [-2.2, -2.08, 28.96], [-2.3, -4.5, 28.6], [-0.68, -2.71, 28.27], [-3.93, -3.98, 26.87], [-2.3, -2.19, 26.52], [-2.43, -4.64, 26.17], [-1.67, -3.8, 24.78], [-4.05, -4.12, 24.45], [-2.42, -2.32, 24.09], [-3.39, -5.7, 22.68], [-1.76, -3.91, 22.37], [-4.14, -4.22, 22.0], [-3.39, -3.38, 20.45], [-3.46, -5.81, 20.33], [-1.85, -3.97, 20.0], [-4.51, -2.31, 30.99], [-0.56, -2.59, 30.59], [-5.21, -0.78, 30.58], [-2.9, -19.01, 28.96], [-4.57, -2.39, 28.6], [-2.95, -0.59, 28.27], [0.09, -1.87, 26.87], [-4.57, -0.08, 26.52], [-4.7, -2.52, 26.17], [-3.94, -1.68, 24.78], [-0.04, -2.0, 24.45], [-4.69, -0.2, 24.09], [-5.66, -3.59, 22.69], [-4.04, -1.79, 22.37], [-0.13, -2.1, 22.01], [-5.66, -1.27, 20.47], [-5.75, -3.68, 20.35], [-4.14, -1.88, 20.0], [-0.49, -0.19, 30.99], [-2.83, -0.47, 30.59], [0.37, -17.71, 30.58], [1.12, -16.89, 28.96], [-0.56, -0.27, 28.6], [-3.64, -17.52, 28.27], [-0.61, -18.8, 26.87], [1.01, -17.01, 26.52], [-0.68, -0.4, 26.17], [-4.64, -18.61, 24.78], [-0.73, -18.93, 24.44], [0.9, -17.13, 24.08], [-1.65, -1.47, 22.69], [1.55, -18.72, 22.35], [-0.83, -19.03, 22.01], [-0.06, -18.19, 20.51], [-1.75, -1.56, 20.36], [1.45, -18.83, 19.93], [-1.19, -17.12, 30.99], [-3.53, -17.4, 30.59], [-1.9, -15.6, 30.58], [-1.15, -14.78, 28.96], [-1.26, -17.2, 28.6], [0.37, -15.41, 28.27], [-2.88, -16.68, 26.87], [-1.26, -14.89, 26.52], [-1.38, -17.33, 26.17], [-0.62, -16.5, 24.78], [-3.0, -16.81, 24.44], [-1.37, -15.02, 24.08], [-2.35, -18.4, 22.69], [-0.71, -16.6, 22.35], [-3.09, -16.91, 22.0], [-2.31, -16.06, 20.52], [-2.44, -18.49, 20.35], [-0.79, -16.7, 19.91], [-3.46, -15.01, 30.99], [0.49, -15.28, 30.59], [-4.17, -13.48, 30.58], [-3.42, -12.66, 28.96], [-3.53, -15.08, 28.6], [-1.9, -13.29, 28.27], [1.13, -14.56, 26.87], [-3.52, -12.77, 26.52], [-3.65, -15.22, 26.17], [-2.89, -14.38, 24.78], [1.02, -14.7, 24.44], [-3.64, -12.9, 24.09], [-4.61, -16.28, 22.68], [-2.97, -14.49, 22.36], [0.93, -14.8, 21.99], [-4.59, -13.94, 20.5], [-4.68, -16.39, 20.33], [-3.05, -14.55, 19.95], [0.56, -12.89, 30.99], [-1.78, -13.17, 30.59], [-0.15, -11.37, 30.58], [0.59, -10.54, 28.96], [0.49, -12.97, 28.6], [-4.17, -11.17, 28.27], [-1.14, -12.45, 26.87], [0.49, -10.66, 26.52], [0.36, -13.1, 26.17], [-5.16, -12.26, 24.78], [-1.25, -12.58, 24.45], [0.37, -10.78, 24.09], [-0.59, -14.16, 22.68], [-5.25, -12.37, 22.37], [-1.34, -12.68, 22.0], [-0.59, -11.84, 20.45], [-0.66, -14.26, 20.33], [0.95, -12.44, 20.01], [-1.71, -10.78, 30.99], [-4.05, -11.05, 30.59], [-2.42, -9.25, 30.58], [-1.67, -8.43, 28.96], [-1.78, -10.85, 28.6], [-0.15, -9.06, 28.27], [-3.4, -10.33, 26.87], [-1.78, -8.54, 26.52], [-1.9, -10.98, 26.17], [-1.15, -10.15, 24.78], [-3.53, -10.46, 24.45], [-1.9, -8.67, 24.08], [-2.86, -12.05, 22.69], [-1.24, -10.25, 22.36], [-3.61, -10.56, 22.0], [-2.86, -9.72, 20.47], [-2.95, -12.14, 20.36], [-1.34, -10.35, 19.97], [-3.98, -8.66, 30.99], [-0.04, -8.93, 30.59], [-4.69, -7.13, 30.58], [-3.94, -6.31, 28.96], [-4.05, -8.74, 28.6], [-2.42, -6.94, 28.27], [0.61, -8.22, 26.87], [-4.05, -6.43, 26.52], [-4.17, -8.87, 26.17], [-3.41, -8.03, 24.78], [0.49, -8.34, 24.44], [-4.17, -6.56, 24.08], [-5.14, -9.93, 22.69], [-3.51, -8.14, 22.35], [0.4, -8.44, 22.0], [-5.12, -7.6, 20.5], [-5.24, -10.01, 20.36], [-3.6, -8.25, 19.89], [0.03, -6.54, 30.99], [-2.31, -6.82, 30.59], [-0.68, -5.02, 30.58], [0.07, -4.19, 28.96], [-0.03, -6.62, 28.6], [-4.69, -4.83, 28.27], [-1.66, -6.1, 26.87], [-0.03, -4.31, 26.52], [-0.16, -6.75, 26.17], [-5.68, -5.92, 24.78], [-1.78, -6.23, 24.44], [-0.15, -4.44, 24.09], [-1.12, -7.81, 22.68], [-5.77, -6.02, 22.35], [-1.87, -6.33, 21.99], [-1.1, -5.48, 20.5], [-1.21, -7.91, 20.34], [0.42, -6.1, 19.91]], "largest_force_eV_per_A": 0.014}, "notes_on_the_results": {"warnings": ["The joined cell has rearranged, moving an atom of Mg in Mg by 1.7 Å, and another search could end elsewhere."]}, "run_times": ["structure search with the learned potential PET-MAD and D3 (232 atoms): 405 s on 16 vCPUs (AMD EPYC).", "r²SCAN+rVV10 relaxation of a slab in our DFT code, 3 runs (70 to 232 atoms): 68 to 1,073 s each on 16 vCPUs (AMD EPYC, Intel Xeon).", "r²SCAN+rVV10 single point of a slab in our DFT code, 3 runs (70 to 232 atoms): 108 to 526 s each on 16 vCPUs (AMD EPYC, Intel Xeon)."]}